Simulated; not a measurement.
{"formula": "AgMnF4", "space_group": "P2_1/c", "property": "magnetic ground state among collinear orders", "method": {"name": "r²SCAN+U (U = 1.7 eV on Mn)", "program": "dft", "known_error": "On oxides and halides with a U in our tests, it told rightly whether a magnet has a net moment or is an antiferromagnet in 158 of 184, missed measured ordered moments by 0.3 μB on average, and gave an order to 10 of 11 that really have none. Its competing phases and elements may have used one too. Put on one zero, their energies agreed within 0.13 meV per atom in nine of ten, but about one magnetic run in fifty ended in another state."}, "notes": ["The moments are spins alone, and a site's is that within a sphere whose radius is about 0.4 of its atom's shortest bond.", "A label such as F2 counts that element's sites, in the structure's order.", "In our tests on five chlorides and bromides, the gap in r²SCAN with a U was up to 1.5 eV too narrow. We have tested no fluoride, whose gap may be several eV too narrow."], "caution": "Some of these results are doubtful; see the notes after them.", "structure": {"cell": {"a": 5.61, "b": 5.257, "c": 5.319, "beta": 95.07}, "sites": [["Ag", "2a", 0, 0, 0], ["Mn", "2d", 0.5, 0, 0.5], ["F", "4e", 0.2012, 0.1307, 0.4064], ["F", "4e", 0.3809, 0.8303, 0.7744]], "relaxed_in": "r²SCAN+U (U = 1.7 eV on Mn)", "starting_structure": "a calculated one, made by putting other elements into a structure from the Materials Project or the Crystallography Open Database and relaxing it with the learned potential PET-OMat"}, "values": {"magnetic_order": "ferromagnetic", "kind_of_order_is_decided_in_this_method": false, "net_moment_μB_per_formula_unit": 4.0, "magnetisation_T": 0.6, "site_moments_μB": {"Mn": 3.32, "F2": 0.04}, "list_of_orders": [{"order": "parallel spins", "energy_meV_per_magnetic_atom": 0}, {"order": "spins opposed in none of the Mn–Mn pairs at 3.74 Å, none at 5.26 Å and all at 5.61 Å", "energy_meV_per_magnetic_atom": 0.3}, {"order": "spins opposed in 1/4 of the Mn–Mn pairs at 3.74 Å, half at 5.26 Å and none at 5.61 Å", "energy_meV_per_magnetic_atom": 2.2}, {"order": "spins opposed in half of the Mn–Mn pairs at 3.74 Å, all at 5.26 Å and none at 5.61 Å", "energy_meV_per_magnetic_atom": 4.0}, {"order": "spins opposed in all of the Mn–Mn pairs at 3.74 Å, none at 5.26 Å and all at 5.61 Å", "energy_meV_per_magnetic_atom": 8.3}]}, "ground_state": {"method": "r²SCAN+U", "program": "dft", "energy_above_hull_meV_per_atom": 0}, "notes_on_the_results": {"notes": ["By their coarse meshes of k-points, the list's energies can be several meV off.", "The crystal's relaxation moved far from the starting structure.", "The magnetic order is undecided, since the lowest states are too close to rank with confidence. One of them has opposed spins and no net moment, and the values are for another.", "This is the lowest state found from 16 collinear starts. The list's distances and energies, per Mn, are from rougher runs with fewer k-points, on the structure relaxed from parallel spins. With the full k-points, and relaxed only where that promised a gain, the best other state lies 0.3 meV per Mn higher. The gap depends on the order: in r²SCAN+U and on the same k-points, another state, with opposed spins and no net moment, has a gap that is 0.19 eV wider. The list leaves out further states, from +4.3 up.", "The electrons with a U may settle in several states, and this is the lowest that a search found in this cell."]}}